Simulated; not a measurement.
{"formula": "CrCo2Zn", "space_group": "P4/mmm", "property": "magnetic moments under pressure", "method": {"name": "r²SCAN, from cells of slightly less and more volume with the shape and atoms relaxed, at 0 K", "program": "dft", "known_error": "In our tests of r²SCAN on three strongly magnetic metals, the net moment's fall with pressure was within 12% of the measured one in two of them, but three times too small in YFe₂, and in 29 crystals whose d ln m/d ln V was 1 or more, another meta-GGA found no magnetic order in half, and typically differed by a factor of two in the rest."}, "notes": ["The remaining notes are on the crystal's structure and ground state.", "r²SCAN puts the magnetic metals Cr, Fe and Co too low in energy beside many of their compounds, so one that has been made can seem unstable, most of all where that element is among its competing phases.", "r²SCAN can give a metal moments that are too large, or that the real one lacks, and can choose the wrong order."], "caution": "The crystal's structure or ground state is in some doubt; see the notes after the results.", "values": {"log_moment_slope_with_log_volume": 2.01, "hydrostatic_bulk_modulus_GPa": 142}, "structure": {"cell": {"a": 2.755, "c": 6.186}, "sites": [["Cr", "1a", 0, 0, 0], ["Co", "2h", 0.5, 0.5, 0.2397], ["Zn", "1b", 0, 0, 0.5]], "relaxed_in": "r²SCAN", "starting_structure": "a calculated one from the Alexandria database"}, "ground_state": {"method": "r²SCAN", "program": "dft", "energy_above_hull_meV_per_atom": 163, "magnetic_order": "antiferromagnetic"}, "notes_on_the_results": {"notes": ["With 2% less and more volume (steps of 0.02 in ln V), and the shape and atoms relaxed, in the same magnetic order, the pressure changes by +3.00 and −2.66 GPa, which is a bulk modulus of 142 GPa. Each 1% of volume changes a by 0.32% and c by 0.35%.", "The integral of the spin density's size, which is 1.28 μB per atom, changes by −4.02% when squeezed and by +4.00% when stretched, so d ln m/d ln V is 2.01.", "The remaining notes are on the crystal's structure and ground state.", "In its magnetic order, a distortion strains the crystal by up to 0.9%, which is averaged out in the structure that is given."]}, "run_times": {"this_property": ["r²SCAN relaxation in a fixed cell, 8 runs (8 atoms, 972 k-points, spin-polarised): from 9 s (1 step) to 17 s (3 steps) on 16 vCPUs (AMD EPYC), summing to 1.9 min."]}}